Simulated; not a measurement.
{"formula": "NiRuZnSn", "space_group": "F-43m", "property": "Mössbauer parameters", "of": {"nucleus": "99Ru"}, "method": {"name": "r²SCAN", "program": "dft", "known_error": "In our tests its isomer shifts missed 11 measured ones by 0.06 mm/s on average, of a range of 1.9."}, "notes": ["The parameters are for atoms at rest. Velocities are for the γ ray of 89.4 keV.", "The isomer shift is against Ru metal, from the density at the nucleus by a straight line that is fitted to the measured shifts of 11 sites. Four of those are complex ions, which we calculated in salts of our own choice.", "The values leave out spin–orbit coupling."], "structure": {"cell": {"a": 6.109}, "sites": [["Ni", "4a", 0, 0, 0], ["Ru", "4b", 0.5, 0.5, 0.5], ["Zn", "4c", 0.25, 0.25, 0.25], ["Sn", "4d", 0.75, 0.75, 0.75]], "relaxed_in": "r²SCAN", "starting_structure": "a calculated one from the Open Quantum Materials Database"}, "values": {"sites": {"Ru": {"isomer_shift_mm_per_s": -0.64, "quadrupole_coupling_mm_per_s": 0}}}, "ground_state": {"method": "r²SCAN", "program": "dft", "energy_above_hull_meV_per_atom": 87, "magnetic_order": "none"}, "notes_on_the_results": {"notes": ["By Löwdin's projections, Ru's d orbitals hold 7.89 electrons. These counts move charge from anions to cations, so they compare only between sites with like neighbours, and to about 0.03 electron."]}, "run_times": {"this_property": ["r²SCAN single point with electric field gradients, 2 runs (4 atoms): 27 s (19×19×19 k-mesh) and 58 s (26×26×26 k-mesh) on 4 vCPUs (Intel Xeon).", "r²SCAN single point (4 atoms, 16×16×16 k-mesh): 24 s on 4 vCPUs (Intel Xeon).", "Together these used 7.3 vCPU-minutes."]}}